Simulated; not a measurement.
{"formula": "SrCuCoF6", "space_group": "C2", "property": "effective masses", "method": {"name": "r²SCAN+U without spin–orbit coupling or phonons, as the bare bands' conductivity masses, averaged over each edge's carriers at 300 K", "program": "The DFT code and BoltzTraP2 26.3.1"}, "notes": ["A carrier's mass is the harmonic mean over directions.", "The distance to the next band is the least at one k-point, among the states within 0.1 eV of the edge.", "The moments are held in their order, which a real crystal may have lost at 300 K. Another order, even of nearly the same energy, can halve or double a heavy mass.", "Values are capped at 50 mₑ. A heavier mass is only rough, and the interpolation's noise can make it far too light.", "These masses can depend strongly on the U, and with the same U two codes differed by a quarter in one of our tests. Real carriers in such a crystal may hop as small polarons, which are left out.", "The remaining notes are on the crystal's structure and ground state.", "r²SCAN+U can choose the wrong magnetic order, or give one to a crystal that really has none."], "caution": "Some of these results are doubtful; see the notes after them.", "values": {"electron_mass_mₑ": "over 50", "electron_masses_by_direction_mₑ": {"at 5° from [101]": 35, "along b": "over 50", "at 2° from [10−1]": "over 50"}, "electron_density_of_states_mass_mₑ": 24, "effective_density_of_conduction_states_at_300_K_per_cm3": 3e+21, "distance_to_the_next_conduction_band_of_its_spin_eV": 2.34, "hole_mass_mₑ": 49, "hole_masses_by_direction_mₑ": {"along [10−1]": 17, "at 3° from [101]": "over 50", "along b": "over 50"}, "hole_density_of_states_mass_mₑ": 22, "effective_density_of_valence_states_at_300_K_per_cm3": 2.6e+21, "distance_to_the_next_valence_band_of_its_spin_eV": 0.19}, "structure": {"cell": {"a": 5.507, "b": 8.934, "c": 5.215, "beta": 92.59}, "sites": [["Sr", "2a", 0, 0, 0], ["Cu", "2b", 0, 0.3243, 0.5], ["Co", "2b", 0, 0.6647, 0.5], ["F", "4c", 0.1437, 0.4845, 0.7025], ["F", "4c", 0.1693, 0.8066, 0.7412], ["F", "4c", 0.178, 0.1738, 0.6942]], "relaxed_in": "r²SCAN+U (U = 2.3 eV on Co)", "starting_structure": "a calculated one from the Alexandria database"}, "ground_state": {"method": "r²SCAN+U", "program": "dft", "energy_above_hull_meV_per_atom": 47, "magnetic_order": "antiferromagnetic"}, "notes_on_the_results": {"notes": ["Electrons: 34.7 mₑ at 5° from [101], 110 along b and 310 at 2° from [10−1], with a harmonic mean of 73. Their density-of-states mass, with all bands and valleys, is 24.2 mₑ. At the edge's own wavevector, the next band of its spin lies 2.41 eV higher. Among the states within 0.1 eV of the edge, that vertical distance falls to about 2.34 eV.", "Holes: 17.2 mₑ along [10−1], 300 at 3° from [101] and 6700 along b, with a harmonic mean of 48.7. Their density-of-states mass, with all bands and valleys, is 22.0 mₑ. At the edge's own wavevector, the next band of its spin lies 0.23 eV lower. Among the states within 0.1 eV of the edge, that vertical distance falls to about 0.19 eV.", "The gap of these bands, 1.40 eV, is well under HSE06's, 3.53, but HSE06 can overstate the gaps of such compounds, so either may be the nearer.", "The magnetic cell is twice as large as the crystal's primitive cell. That folds the bands, so the next band can be the same one, brought from another wavevector.", "The remaining notes are on the crystal's structure and ground state.", "The crystal's relaxation began in space group P312 with 9 atoms in the primitive cell, and didn't keep that symmetry.", "The crystal has moments on Cu, which has no U, and in our tests on such compounds the gap in r²SCAN+U was typically a third of HSE06's."], "on_the_method": {"known_error": "We have no test on magnets or on bands as narrow as its electrons' and holes', whose masses depend strongly on the functional and the U, and whose real carriers often hop as small polarons."}}, "run_times": {"this_property": ["r²SCAN+U single point with band energies, 4 runs (18 atoms, 150 k-points, spin-polarised): from 36 s (bands at 40 k-points) to 1.8 min (bands at 320 k-points) on 16 vCPUs (AMD EPYC), summing to 4.8 min.", "BoltzTraP2, band interpolation and Boltzmann transport (18 atoms, 8 bands, 73 irreducible k-points): 4 s on 4 vCPUs (AMD EPYC).", "Together these used 76 vCPU-minutes."]}}